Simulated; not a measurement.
{"formula": "Sr2CaWN4", "space_group": "Pmn2_1", "property": "band gap", "method": {"name": "HSE06, without phonons or spin–orbit coupling, but for the values that name the coupling", "program": "dft", "known_error": "In our tests on 150 semiconductors to which it gave 1 to 4 eV, HSE06 missed the measured gap by 0.3 eV on average, and was up to about 1 eV too narrow in ionic ones."}, "notes": ["The change that spin–orbit coupling makes to the gap is from HSE06 made self-consistent with it.", "Coordinates of k are in the reciprocal axes of the conventional cell."], "structure": {"cell": {"a": 7.669, "b": 6.862, "c": 5.637}, "sites": [["Sr", "4b", 0.2443, 0.1762, 0], ["Ca", "2a", 0, 0.3563, 0.4923], ["W", "2a", 0, 0.6703, 0.9682], ["N", "2a", 0, 0.4103, 0.0739], ["N", "2a", 0, 0.6605, 0.6416], ["N", "4b", 0.2099, 0.8042, 0.044]], "relaxed_in": "r²SCAN", "starting_structure": "a calculated one from the Alexandria database"}, "values": {"band_gap_eV": 3.12, "gap_type": "indirect", "valence_top_at": "zone-boundary point k = (0, 0.5, 0)", "conduction_bottom_at": "Γ", "least_direct_gap_eV": 3.28, "least_direct_gap_at": "zone-boundary point k = (0, 0.5, 0)", "band_gap_with_spin_orbit_eV": 3.12, "least_direct_gap_with_spin_orbit_eV": 3.28}, "ground_state": {"method": "r²SCAN", "program": "dft", "energy_above_hull_meV_per_atom": 55, "band_gap_eV": 2.46, "band_gap_with_spin_orbit_eV": 2.46, "magnetic_order": "none"}, "run_times": {"this_property": ["HSE06 single point with band energies, 2 runs (16 atoms): 21 s (3×3×3 k-mesh, bands at 2 k-points) and 34 s (36 k-points, bands at 7 k-points) on 16 vCPUs (AMD EPYC).", "HSE06+SOC single point with band energies (16 atoms, 3×3×3 k-mesh, bands at 2 k-points): 1.9 min on 32 vCPUs (AMD EPYC).", "Together these used 74 vCPU-minutes."]}}